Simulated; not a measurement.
{"series": "Zr through sheets with no defect", "what_changes": "the sheet", "about": "These values are gathered from the members' own records, and the series may have further members that aren't given here. A pair of members is compared in the methods that have both. The methods disagree on it if two put it in opposite orders, each by more than any stated margin, and it's otherwise too close to tell if one is within that margin. Signs are counted likewise. A percentage is null where the mean size is within the margin. Agreement between methods doesn't show that they're right.", "quantities": [{"quantity": "the barrier for one neutral atom to pass through, from where it lands on the upper face (0 where it falls into the opening; a low one can hide a deep trap, as it leaves out the energy to get away), in eV", "methods_and_checks": ["Plane-wave PAW DFT in our DFT code, on a neutral, free-standing sheet. r²SCAN+rVV10 (in TaS₂ and NbS₂, rev-vdW-DF2) relaxed the minima and paths, which the learned potential PET-MAD-S 1.6 proposed, and the other functionals are single points at its structures. The barriers are unchecked, as we found no measured one for a metal's passage through a known opening. Against related measurements, mostly on supported sheets or bulk crystals, r²SCAN+rVV10 missed two of our marks. Taking a top under the free atom's energy plus 0.3 eV as passable, it gave 4 of 5 reported outcomes (3 of them inferred with DFT's help), but not the only one that was blocked, Au at bilayer silica. For K on graphene it gave a binding 46% (0.46 eV) stronger, and a height just over 7% lower, than those on graphite, against marks of 25% and 7%. It met our marks on 6 bond lengths in graphene's holes (1.2% off on average; 4 are EXAFS fits of N-doped carbon powders) and on adatoms' sites and magnetism (5 of 6 right, but not Co's site). The search can miss a lower path or minimum. A second one, with other random starts and twice the effort, moved 5 of 58 random cases' barriers by over 0.1 eV: one down by 0.4 eV (53%), and four up by 8 to 14%. Another learned potential led DFT to a barrier over 0.1 eV lower in 2 of 27 (by 4 to 5%), and to such a deeper minimum in 1 of 28 (by 7% of its binding). Cells about twice as large moved 10 barriers by 0.05 eV on average (1.5% of their mean, but 45% of the smallest), and their binding energies by up to 7%, though the cases that depend most on the k-mesh weren't among them. In 4 cases VASP, on the same structures, differed by up to 0.02 eV in the barrier (at most 8%) and up to 0.13 eV in the binding energy (29% of that one)."], "members": [{"member": "graphene", "note": "In r²SCAN+rVV10 the cell's moment is 3 μB at the upper landing and 1 at the top, so the barrier assumes that the spin changes freely on the way.", "r²SCAN+rVV10": 7.2, "HSE06+rVV10": 7.57, "rev-vdW-DF2": 6.77, "RPBE": 6.46}, {"member": "hexagonal bilayer SiO₂", "note": "A trap lies on the path, out of which the atom has to climb about 1.3 eV in r²SCAN+rVV10, more than the barrier from above. In r²SCAN+rVV10 the cell's moment is 2 μB at the upper landing and 4 at the top, so the barrier assumes that the spin changes freely on the way.", "r²SCAN+rVV10": 0.98, "rev-vdW-DF2": 1.19, "RPBE": 0.89}, {"member": "monolayer 1H-MoSe₂", "note": "A trap lies on the path, out of which the atom has to climb about 2.1 eV in r²SCAN+rVV10, more than the barrier from above. A negative barrier means that those single points put the top's structure under the landing's, so that they show no barrier at that structure. In r²SCAN+rVV10 the cell's moment is 4 μB at the upper landing and 0 at the top, so the barrier assumes that the spin changes freely on the way.", "r²SCAN+rVV10": 0.41, "HSE06+rVV10": -0.02, "rev-vdW-DF2": 0.23, "RPBE": 0.48}, {"member": "monolayer 1H-MoS₂", "note": "A trap lies on the path, out of which the atom has to climb about 3.9 eV in r²SCAN+rVV10, more than the barrier from above.", "r²SCAN+rVV10": 2.63, "HSE06+rVV10": 1.94, "rev-vdW-DF2": 2.68, "RPBE": 2.9}, {"member": "monolayer 1H-MoTe₂", "note": "A trap lies on the path, out of which the atom has to climb about 3.8 eV in r²SCAN+rVV10, more than the barrier from above. In r²SCAN+rVV10 the cell's moment is 4 μB at the upper landing and 2 at the top, so the barrier assumes that the spin changes freely on the way. The top is a crossing of two electronic states, and not a smooth saddle. Other functionals would put that crossing elsewhere, so their single points there are probably too low.", "r²SCAN+rVV10": 0.5, "HSE06+rVV10": 0.39, "rev-vdW-DF2": 0.28, "RPBE": 0.47}, {"member": "monolayer 1H-NbS₂", "rev-vdW-DF2": 3.34, "r²SCAN+rVV10": 3.64, "RPBE": 3.38}, {"member": "monolayer 1H-TaS₂", "rev-vdW-DF2": 3.92, "r²SCAN+rVV10": 4.2, "RPBE": 3.93}, {"member": "monolayer 1H-WS₂", "note": "In r²SCAN+rVV10 the cell's moment is 4 μB at the upper landing and 0 at the top, so the barrier assumes that the spin changes freely on the way.", "r²SCAN+rVV10": 3.55, "HSE06+rVV10": 3.14, "rev-vdW-DF2": 3.48, "RPBE": 3.91}, {"member": "monolayer 1T-HfSe₂", "note": "In r²SCAN+rVV10 the cell's moment is 2 μB at the upper landing and 0 at the top, so the barrier assumes that the spin changes freely on the way. The finer k-mesh moved r²SCAN+rVV10's binding energy from 5.05 to 4.48 eV, so it probably depends on the cell's size too.", "r²SCAN+rVV10": 2.07, "HSE06+rVV10": 2.14, "rev-vdW-DF2": 1.8, "RPBE": 1.87}, {"member": "monolayer 1T-HfS₂", "note": "The finer k-mesh moved r²SCAN+rVV10's binding energy from 5.29 to 4.85 eV, so it probably depends on the cell's size too.", "r²SCAN+rVV10": 3.08, "HSE06+rVV10": 3.03, "rev-vdW-DF2": 2.67, "RPBE": 2.71}, {"member": "monolayer 1T-PtSe₂", "note": "From above the atom can stop at a height of 2.9 Å, but a way that never rises more than 0.1 eV above that leads on to a minimum that is 3.38 eV lower, in r²SCAN+rVV10 on the coarser k-mesh, if the spin changes freely. So that minimum is taken as the landing. In its deepest minimum the guest has taken the site of one Pt, which it has pushed 2.0 Å away. That minimum still counts, as that atom keeps at least half of its bonds.", "HSE06+rVV10": 2.34, "rev-vdW-DF2": 2.02, "RPBE": 2.11}, {"member": "monolayer 1T-PtS₂", "note": "A trap lies on the path, out of which the atom has to climb about 2.4 eV in r²SCAN+rVV10, more than the barrier from above. The finer k-mesh moved r²SCAN+rVV10's barrier from 0.34 to 0.45 eV, so it probably depends on the cell's size too.", "r²SCAN+rVV10": 0.45, "HSE06+rVV10": 0.5, "rev-vdW-DF2": 0.43, "RPBE": 0.45}, {"member": "monolayer 1T-SnS₂", "note": "A trap lies on the path, out of which the atom has to climb about 3.1 eV in r²SCAN+rVV10, more than the barrier from above. In r²SCAN+rVV10 the cell's moment is 2 μB at the upper landing and 0 at the top, so the barrier assumes that the spin changes freely on the way. The finer k-mesh moved r²SCAN+rVV10's binding energy from 6.59 to 6.13 eV, so it probably depends on the cell's size too. On that mesh the guest leaves a band partly filled, which at this coverage costs an energy that a lone atom wouldn't pay.", "r²SCAN+rVV10": 1.54, "HSE06+rVV10": 1.14, "rev-vdW-DF2": 1.42, "RPBE": 1.54}, {"member": "monolayer 1T-TiS₂", "r²SCAN+rVV10": 1.69, "HSE06+rVV10": 1.2, "rev-vdW-DF2": 1.57, "RPBE": 1.55}, {"member": "monolayer 1T-ZrS₂", "note": "The finer k-mesh moved r²SCAN+rVV10's binding energy from 5.85 to 5.39 eV, so it probably depends on the cell's size too.", "r²SCAN+rVV10": 2.58, "HSE06+rVV10": 2.52, "rev-vdW-DF2": 2.22, "RPBE": 2.16}, {"member": "monolayer GaS", "note": "A trap lies on the path, out of which the atom has to climb about 2.8 eV in r²SCAN+rVV10, more than the barrier from above. In r²SCAN+rVV10 the cell's moment is 2 μB at the upper landing and 0 at the top, so the barrier assumes that the spin changes freely on the way. At the landing from above the guest has pulled one of the sheet's atoms from its place, so the opening has changed.", "HSE06+rVV10": 0.89, "rev-vdW-DF2": 0.88, "RPBE": 1.15}, {"member": "monolayer GaSe", "note": "The finer k-mesh moved r²SCAN+rVV10's binding energy from 4.98 to 4.67 eV, so it probably depends on the cell's size too. At the landing from above the guest has pulled one of the sheet's atoms from its place, so the opening has changed.", "r²SCAN+rVV10": 2.18, "HSE06+rVV10": 2.02, "rev-vdW-DF2": 2.23, "RPBE": 2.66}, {"member": "monolayer InSe", "note": "A trap lies on the path, out of which the atom has to climb about 2.3 eV in r²SCAN+rVV10, more than the barrier from above. The highest hop stays outside the sheet, on one face, so the crossing itself is easier than the barrier. A negative barrier means that those single points put the top's structure under the landing's, so that they show no barrier at that structure. The finer k-mesh moved r²SCAN+rVV10's barrier from 0.05 to -0.05 eV, so it probably depends on the cell's size too. On that mesh the guest leaves a band partly filled, which at this coverage costs an energy that a lone atom wouldn't pay.", "r²SCAN+rVV10": -0.05, "HSE06+rVV10": -0.05, "rev-vdW-DF2": -0.15, "RPBE": -0.11}, {"member": "monolayer h-BN", "note": "In r²SCAN+rVV10 the cell's moment is 4 μB at the upper landing and 0 at the top, so the barrier assumes that the spin changes freely on the way.", "r²SCAN+rVV10": 5.42, "HSE06+rVV10": 5.6, "rev-vdW-DF2": 4.91, "RPBE": 4.7}]}, {"quantity": "the atom's binding energy in the deepest minimum that was found at the opening with the sheet's atoms in their places, from the free atom (positive where it binds), in eV", "methods_and_checks": ["Plane-wave PAW DFT in our DFT code, on a neutral, free-standing sheet. r²SCAN+rVV10 (in TaS₂ and NbS₂, rev-vdW-DF2) relaxed the minima and paths, which the learned potential PET-MAD-S 1.6 proposed, and the other functionals are single points at its structures. The barriers are unchecked, as we found no measured one for a metal's passage through a known opening. Against related measurements, mostly on supported sheets or bulk crystals, r²SCAN+rVV10 missed two of our marks. Taking a top under the free atom's energy plus 0.3 eV as passable, it gave 4 of 5 reported outcomes (3 of them inferred with DFT's help), but not the only one that was blocked, Au at bilayer silica. For K on graphene it gave a binding 46% (0.46 eV) stronger, and a height just over 7% lower, than those on graphite, against marks of 25% and 7%. It met our marks on 6 bond lengths in graphene's holes (1.2% off on average; 4 are EXAFS fits of N-doped carbon powders) and on adatoms' sites and magnetism (5 of 6 right, but not Co's site). The search can miss a lower path or minimum. A second one, with other random starts and twice the effort, moved 5 of 58 random cases' barriers by over 0.1 eV: one down by 0.4 eV (53%), and four up by 8 to 14%. Another learned potential led DFT to a barrier over 0.1 eV lower in 2 of 27 (by 4 to 5%), and to such a deeper minimum in 1 of 28 (by 7% of its binding). Cells about twice as large moved 10 barriers by 0.05 eV on average (1.5% of their mean, but 45% of the smallest), and their binding energies by up to 7%, though the cases that depend most on the k-mesh weren't among them. In 4 cases VASP, on the same structures, differed by up to 0.02 eV in the barrier (at most 8%) and up to 0.13 eV in the binding energy (29% of that one)."], "members": [{"member": "graphene", "r²SCAN+rVV10": 1.86, "HSE06+rVV10": 2.01, "rev-vdW-DF2": 2.15, "RPBE": 1.39}, {"member": "hexagonal bilayer SiO₂", "r²SCAN+rVV10": 1.8, "HSE06+rVV10": 1.95, "rev-vdW-DF2": 2.3, "RPBE": 1.54}, {"member": "monolayer 1H-MoSe₂", "note": "In r²SCAN+rVV10 a minimum with an atom of the sheet out of its place lies 1.0 eV deeper. In its deepest minimum the guest has taken the site of one Mo, which it has pushed 1.9 Å away. That minimum still counts, as that atom keeps at least half of its bonds.", "r²SCAN+rVV10": 3.12, "HSE06+rVV10": 4.09, "rev-vdW-DF2": 3.37, "RPBE": 2.28}, {"member": "monolayer 1H-MoS₂", "note": "In r²SCAN+rVV10 a minimum with an atom of the sheet out of its place lies 1.3 eV deeper.", "r²SCAN+rVV10": 2.96, "HSE06+rVV10": 3.13, "rev-vdW-DF2": 3.4, "RPBE": 2.52}, {"member": "monolayer 1H-MoTe₂", "note": "In its deepest minimum the guest has taken the site of one Mo, which it has pushed 2.0 Å away. That minimum still counts, as that atom keeps at least half of its bonds. The top is a crossing of two electronic states, and not a smooth saddle. Other functionals would put that crossing elsewhere, so their single points there are probably too low.", "r²SCAN+rVV10": 5.41, "HSE06+rVV10": 6.34, "rev-vdW-DF2": 5.65, "RPBE": 4.68}, {"member": "monolayer 1H-NbS₂", "rev-vdW-DF2": 8.02, "r²SCAN+rVV10": 7.28, "RPBE": 7.11}, {"member": "monolayer 1H-TaS₂", "rev-vdW-DF2": 7.47, "r²SCAN+rVV10": 6.79, "RPBE": 6.55}, {"member": "monolayer 1H-WS₂", "r²SCAN+rVV10": 2.22, "HSE06+rVV10": 2.35, "rev-vdW-DF2": 2.5, "RPBE": 1.76}, {"member": "monolayer 1T-HfSe₂", "note": "The finer k-mesh moved r²SCAN+rVV10's binding energy from 5.05 to 4.48 eV, so it probably depends on the cell's size too.", "r²SCAN+rVV10": 4.48, "HSE06+rVV10": 4.76, "rev-vdW-DF2": 5.13, "RPBE": 4.39}, {"member": "monolayer 1T-HfS₂", "note": "The finer k-mesh moved r²SCAN+rVV10's binding energy from 5.29 to 4.85 eV, so it probably depends on the cell's size too.", "r²SCAN+rVV10": 4.85, "HSE06+rVV10": 5.09, "rev-vdW-DF2": 5.47, "RPBE": 4.7}, {"member": "monolayer 1T-PtSe₂", "note": "In its deepest minimum the guest has taken the site of one Pt, which it has pushed 2.0 Å away. That minimum still counts, as that atom keeps at least half of its bonds.", "r²SCAN+rVV10": 7.23, "HSE06+rVV10": 7.49, "rev-vdW-DF2": 7.48, "RPBE": 6.74}, {"member": "monolayer 1T-PtS₂", "note": "In its deepest minimum the guest has taken the site of one Pt, which it has pushed 2.0 Å away. That minimum still counts, as that atom keeps at least half of its bonds. The finer k-mesh moved r²SCAN+rVV10's barrier from 0.34 to 0.45 eV, so it probably depends on the cell's size too.", "r²SCAN+rVV10": 7.69, "HSE06+rVV10": 7.93, "rev-vdW-DF2": 7.93, "RPBE": 7.15}, {"member": "monolayer 1T-SnS₂", "note": "In r²SCAN+rVV10 a minimum with an atom of the sheet out of its place lies 2.3 eV deeper. The finer k-mesh moved r²SCAN+rVV10's binding energy from 6.59 to 6.13 eV, so it probably depends on the cell's size too. On that mesh the guest leaves a band partly filled, which at this coverage costs an energy that a lone atom wouldn't pay.", "r²SCAN+rVV10": 6.13, "HSE06+rVV10": 6.16, "rev-vdW-DF2": 6.94, "RPBE": 5.97}, {"member": "monolayer 1T-TiS₂", "r²SCAN+rVV10": 6.38, "HSE06+rVV10": 6.17, "rev-vdW-DF2": 6.9, "RPBE": 6.16}, {"member": "monolayer 1T-ZrS₂", "note": "The finer k-mesh moved r²SCAN+rVV10's binding energy from 5.85 to 5.39 eV, so it probably depends on the cell's size too.", "r²SCAN+rVV10": 5.39, "HSE06+rVV10": 5.57, "rev-vdW-DF2": 5.96, "RPBE": 5.26}, {"member": "monolayer GaS", "note": "In r²SCAN+rVV10 a minimum with an atom of the sheet out of its place lies 1.75 eV deeper. At the landing from above the guest has pulled one of the sheet's atoms from its place, so the opening has changed.", "r²SCAN+rVV10": 3.01, "HSE06+rVV10": 3.27, "rev-vdW-DF2": 3.6, "RPBE": 2.95}, {"member": "monolayer GaSe", "note": "The finer k-mesh moved r²SCAN+rVV10's binding energy from 4.98 to 4.67 eV, so it probably depends on the cell's size too. At the landing from above the guest has pulled one of the sheet's atoms from its place, so the opening has changed.", "r²SCAN+rVV10": 4.67, "HSE06+rVV10": 4.78, "rev-vdW-DF2": 5.22, "RPBE": 4.75}, {"member": "monolayer InSe", "note": "In r²SCAN+rVV10 a minimum with an atom of the sheet out of its place lies 0.74 eV deeper. The finer k-mesh moved r²SCAN+rVV10's barrier from 0.05 to -0.05 eV, so it probably depends on the cell's size too. On that mesh the guest leaves a band partly filled, which at this coverage costs an energy that a lone atom wouldn't pay.", "r²SCAN+rVV10": 3.58, "HSE06+rVV10": 3.93, "rev-vdW-DF2": 4.38, "RPBE": 3.37}, {"member": "monolayer h-BN", "r²SCAN+rVV10": 1.01, "HSE06+rVV10": 1.11, "rev-vdW-DF2": 1.09, "RPBE": 0.46}], "agreement": {"margin": 0.1, "all methods": {"on_each_member's_sign": {"agree": 19, "disagree": 0}, "on_each_pair's_order": {"agree": 155, "disagree": 6, "too_close_to_tell": 10}}, "rev-vdW-DF2 against r²SCAN+rVV10": {"on_each_member's_sign": {"agree": 19, "disagree": 0}, "on_each_pair's_order": {"agree": 161, "too_close_to_tell": 9}, "mean_difference": 0.479, "mean_absolute_difference_as_percent_of_the_mean_size": 10.6, "mean_absolute_difference_in_changes_between_members_as_percent_of_their_mean_size": 10.4}, "RPBE against r²SCAN+rVV10": {"on_each_member's_sign": {"agree": 19, "disagree": 0}, "on_each_pair's_order": {"agree": 161, "too_close_to_tell": 8}, "mean_difference": -0.323, "mean_absolute_difference_as_percent_of_the_mean_size": 7.3, "mean_absolute_difference_in_changes_between_members_as_percent_of_their_mean_size": 11.3}, "HSE06+rVV10 against r²SCAN+rVV10": {"on_each_member's_sign": {"agree": 17, "disagree": 0}, "on_each_pair's_order": {"agree": 128, "disagree": 3, "too_close_to_tell": 5}, "mean_difference": 0.255, "mean_absolute_difference_as_percent_of_the_mean_size": 6.6, "mean_absolute_difference_in_changes_between_members_as_percent_of_their_mean_size": 12.0}}}]}